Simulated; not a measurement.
{"formula": "NbMo4Cr", "space_group": "P4/mmm", "property": "electric field gradients and quadrupole couplings", "method": {"name": "r²SCAN", "program": "our DFT code", "known_error": "In our tests on 74 crystals, none a known magnet or with a U, 83 quadrupole couplings lay typically 10% from the measured ones, but small ones can be far off, and in four salts with nearly degenerate d orbitals Fe's Mössbauer splittings were mostly 1.6 to 3 times too large."}, "notes": ["The gradients are for atoms at rest. Vzz is the tensor's principal value of largest size. A coupling is the size of eQVzz/h, for the isotope's tabulated quadrupole moment Q (Stone, IAEA, INDC(NDS)-0833, 2021). A site's number counts its element's sites in the structure's order.", "The gradients are those of the magnetic state, whose order, uneven filling of the orbitals or slight distortion can give a site a gradient or an asymmetry that the structure's symmetry forbids. Where it makes a site's atoms differ, the largest is given. An NQR line leaves out the hyperfine field of that order, which would split it.", "The remaining notes are on the crystal's structure and ground state.", "r²SCAN puts the magnetic metals Cr, Fe and Co too low in energy beside many of their compounds, so one that has been made can seem unstable, most of all where that element is among its competing phases.", "r²SCAN can give a metal moments that are too large, or that the real one lacks, and can choose the wrong order."], "caution": "Some of these results are doubtful; see the notes after them.", "structure": {"cell": {"a": 3.138, "c": 9.406}, "sites": [["Nb", "1a", 0, 0, 0], ["Mo", "2g", 0, 0, 0.3395], ["Mo", "2h", 0.5, 0.5, 0.1765], ["Cr", "1d", 0.5, 0.5, 0.5]], "relaxed_in": "r²SCAN", "starting_structure": "a calculated one from the Alexandria database"}, "values": {"sites": {"Nb": {"Vzz_1e21_V_per_m2": 1.76, "asymmetry": 0.0, "Vzz_axis": "along c", "isotope": "93Nb", "quadrupole_coupling_size_MHz": 13.6, "highest_NQR_line_MHz": 2.27}, "Mo1": {"Vzz_1e21_V_per_m2": -1.31, "asymmetry": 0.0, "isotope": "95Mo", "quadrupole_coupling_size_MHz": 0.698, "highest_NQR_line_MHz": 0.21}, "Mo2": {"Vzz_1e21_V_per_m2": 1.98, "asymmetry": 0.0, "isotope": "95Mo", "quadrupole_coupling_size_MHz": 1.06, "highest_NQR_line_MHz": 0.317}, "Cr": {"Vzz_1e21_V_per_m2": -1.95, "asymmetry": 0.0, "isotope": "53Cr", "quadrupole_coupling_size_MHz": 7.08, "highest_NQR_line_MHz": 3.54}}}, "ground_state": {"method": "r²SCAN", "program": "our DFT code", "energy_above_hull_meV_per_atom": 97, "magnetic_order": "ferromagnetic", "kind_of_order_is_decided_in_this_method": false}, "repeats": [{"of": "a calculation of field gradients", "report": ["Electric field gradients at Nb, by VASP in r²SCAN, for the crystal at rest. Vzz is the tensor's principal value of largest size, in 10²¹ V/m², and η its asymmetry. C_Q is the size of eQVzz/h, for ⁹³Nb, which has spin 9/2 and Q = −320 mb. Every atom is held where it was in our DFT code's calculation of the field gradients.", "Nb: Vzz = +1.74 along c and η = 0, so ⁹³Nb has C_Q = 13.4 MHz and its highest NQR line at 2.24 MHz.", "Vzz at other sites: Mo1 −1.27, Mo2 +1.97, Cr −1.98.", "In our tests in r²SCAN, gradients of over 10²¹ V/m² differed between the two codes by 2.5% in the median, and by 14% or more at one site in ten.", "The number of sites follows from the structure, which the repeat holds, so it isn't checked."]}], "notes_on_the_results": {"notes": ["By Löwdin's projections, Nb's d orbitals hold 4.27 electrons, and dxy + dx²−y² − (dxz + dyz)/2 − dz² is +0.03, with z along the axis of Vzz. These counts move charge from anions to cations, so they compare only between sites with like neighbours, and to about 0.03 electron. A positive imbalance makes Vzz more positive, but uneven p orbitals, which aren't counted, often outweigh it.", "At Mo1, Mo2 and Cr, a coarser mesh of k-points may change the gradient by up to a quarter, or by 0.04 × 10²¹ V/m² where it is small.", "The remaining notes are on the crystal's structure and ground state.", "The magnetic order is undecided, since the lowest states are too close to rank with confidence."]}, "run_times": {"this_property": ["Our DFT code, r²SCAN single point with electric field gradients, 2 runs (6 atoms, spin-polarised): 22 s (1,960 k-points) and 51 s (4,056 k-points) on 16 vCPUs (AMD EPYC).", "Our DFT code, r²SCAN single point (6 atoms, 968 k-points, spin-polarised): 56 s on 4 vCPUs (AMD EPYC).", "Together these used 23 vCPU-minutes."]}}